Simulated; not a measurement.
{"material": "A free film of tetragonal (P4₂/nmc) Hf0.5Zr0.5O2 with (001) faces, 6 layers of cations thick, at its crystal's own lattice, bare", "series": ["A free film of a compound in the phase tetragonal (P4₂/nmc) with (001) faces, 6 layers of cations thick, at its crystal's own lattice, bare. What changes is the compound.", "A free film of Hf0.5Zr0.5O2, about 1.5 nm thick, at its crystal's own lattice, bare. What changes is the phase and its face.", "A free film of Hf0.5Zr0.5O2 with faces that come from the fluorite cube's {100}, 6 layers of cations thick, at its crystal's own lattice, bare. What changes is the phase and its face.", "A free film of tetragonal (P4₂/nmc) Hf0.5Zr0.5O2 with (001) faces, at its crystal's own lattice, bare. What changes is the thickness.", "A free film of tetragonal (P4₂/nmc) Hf0.5Zr0.5O2 with (001) faces, 6 layers of cations thick, bare. What changes is the strain.", "A free film of tetragonal (P4₂/nmc) Hf0.5Zr0.5O2 with (001) faces, 6 layers of cations thick, at its crystal's own lattice, with both faces ended alike. What changes is the ending.", "A free film of tetragonal (P4₂/nmc) Hf0.5Zr0.5O2 with (001) faces, 6 layers of cations thick, at its crystal's own lattice, bare. What changes is the cell, in which a larger one allows more reconstructions."], "method": "Plane-wave PAW DFT in VASP 6.6.1, with static nuclei and a 600 eV cutoff, on a neutral periodic film of Zr6Hf6O24 with 14 Å of vacuum and a dipole correction. It was cut from the crystal's r²SCAN+rVV10 structure (indexed on a cell of 3.580, 3.580 and 5.181 Å at 90.0°, 90.0° and 90.0°), with a face of 5.063 × 5.063 Å at 90.0°. Hf and Zr fill alternate planes, which cross the film. Energies are on a 2×2 k-mesh that is shifted off Γ. Levels are on a 2×2 one with Γ, which can miss a band's edge, and so are HSE06's energies, as differences from r²SCAN+rVV10's. One-shot HSE06 is HSE06's energy and levels on r²SCAN+rVV10's orbitals, without self-consistency. There is no vibrational energy, substrate or electrode. The learned potential PET-MAD, with an electrostatic term of ours, relaxed 149 arrangements of a face on 1 cut between the layers of cations, with the inside held, and then 14 whole films. It also relaxed 11 starts made from the forms that like films take at another thickness or strain, in a smaller cell or in a like compound, or from its own with Hf and Zr exchanged. With steps from PET-MAD, r²SCAN+rVV10 relaxed 2 structures, and this is the lowest that keeps the phase. The others ended -0.41 eV from it. No larger cell was searched, and no other phase unless this film or a like one fell into it. Every atom was free, with no symmetry. The other functionals' values are single points on that structure and on its crystal's. By our own marks, a film keeps its phase if at most a twentieth of its middle layers' bonds break, as few are new, and as vectors they lie within 0.3 Å of the crystal's on average, and keep 40% of the differences between their lengths. A bond that moves by over 1.2 Å counts as broken.", "known_errors": ["r²SCAN+rVV10's bare surface energies, as means over Wulff shapes, against 17 measured on oxides, nearly all by calorimetry on powders: 28% off on average (our mark is 25%), and 7 are too large in size; the changes between them are 79% off (mark 50%), and 37 of 49 go the right way. This missed our marks. The measurements disagree too: monoclinic ZrO2 has 3.45 J/m² by its heat of solution (Radha et al., 2009), and 1.93 by that of adsorbing water (Drazin and Castro, 2015).", "r²SCAN+rVV10's shifts of the outer atoms, against 18 from diffraction on TiO2, Al2O3, MgO and ZnO: 64% off on average (our mark is 40%), and 12 are too large in size; 16 of 18 have the right sign. This missed our marks.", "The crystals' ionisation energies in HSE06, one-shot or self-consistent, against 9 from photoemission on oxides and GaN: 7% off on average (our mark is 10%), and 3 are too large in size; the changes between them are 71% off (mark 50%), and 24 of 27 go the right way. This missed our marks.", "A search with twice the effort, from another seed, found a lower form, by over 0.02 J/m², in 0 of 40 bare films that keep their phase. The largest gain was 0.00 J/m², or 0% of their mean surface energy.", "The records give the forms so found, but a film with no such start may have missed as much.", "In PBEsol, Quantum ESPRESSO's energies for each area differ from VASP's by 1.1% on average, in 82 of our bare films.", "On average over the 306 of our bare Hf0.5Zr0.5O2 films that had both, one-shot HSE06 differs from self-consistent HSE06 by 0.2% in the energy for each area, +0.05 eV (+0.6%) in the ionisation energy and +0.13 eV (+2.4%) in the gap."], "doubts": ["Some of these results are doubtful; see the notes after them."], "thickness_at_the_crystal's_density_nm": 1.55, "r²SCAN+rVV10_phase": "Of the 48 bonds that its middle has as cut, it has broken 0, and it has made 0 new. As vectors they lie 0.05 Å from the crystal's, and have 118% of the differences between their lengths. The coordination there is 6.2. So it keeps its phase. It is only metastable, as another film that was found lies 0.41 eV a cell (34 meV per cation) lower in r²SCAN+rVV10, at the same lattice. Of the 48 bonds that that one's middle has as cut, it has broken 6, and it has made 0 new. As vectors they lie 0.83 Å from the crystal's, and have -159% of the differences between their lengths. The coordination there is 6.5. So it has left its phase, as it was cut. Of the compound's crystals that we calculated, each turned and strained to fit, the nearest to its middle is monoclinic (P2₁/c), with the atoms a root-mean-square 0.21 Å off, and the next is non-polar orthorhombic (Pbcn), at 0.31 Å. That is no close fit.", "energies": {"about": "The film's energy over that of its crystal, for the area of its two faces, so it's their mean.", "surface_energy_J_per_m2": {"r²SCAN+rVV10": 1.702, "r²SCAN": 1.427, "PBEsol": 1.395, "LDA": 1.704, "one-shot HSE06": 1.298, "HSE06": 1.298, "spread_as_percent_of_the_main_value": 24}, "the_compound's_usual_phase": "monoclinic (P2₁/c)", "the_film's_energy_over_that_phase's_crystal_meV_per_cation": {"r²SCAN+rVV10": 548.5, "r²SCAN": 494.1, "PBEsol": 478.6, "LDA": 538.8, "one-shot HSE06": 471.6, "HSE06": 470.5}, "its_own_crystal's_part_of_that_meV_per_cation": {"r²SCAN+rVV10": 94.5, "r²SCAN": 113.7, "PBEsol": 106.7, "LDA": 84.5, "one-shot HSE06": 125.5, "HSE06": 124.3}}, "r²SCAN+rVV10_stress": {"about": "The film's stress beyond its crystal's, as the mean of its two faces. It's positive where a face would shrink, and x is along the cell's first axis.", "surface_stress_N_per_m": {"xx": 2.04, "yy": 2.13, "xy": -5.99}}, "levels_eV": {"the_top's_vacuum_over_the_bottom's": {"r²SCAN+rVV10": 0.0, "r²SCAN": 0.0, "PBEsol": 0.0, "LDA": 0.0, "HSE06": 0.0}, "about_the_edges": "Against the vacuum beside each face. The film's own edges are its last filled and first empty levels, wherever in the film they lie. The crystal's edges are those of the bulk, placed by the mean potential at the middle layers' cations, so they leave out surface states and confinement.", "the_film's_own_edges": {"r²SCAN+rVV10": {"top": {"ionisation_energy": 7.61, "electron_affinity": 3.54}, "bottom": {"ionisation_energy": 7.61, "electron_affinity": 3.54}, "gap": 4.07}, "one-shot HSE06": {"top": {"ionisation_energy": 8.39, "electron_affinity": 3.07}, "bottom": {"ionisation_energy": 8.39, "electron_affinity": 3.07}, "gap": 5.31}, "HSE06": {"top": {"ionisation_energy": 8.34, "electron_affinity": 3.15}, "bottom": {"ionisation_energy": 8.34, "electron_affinity": 3.15}, "gap": 5.19}}, "the_crystal's_edges": {"r²SCAN+rVV10": {"top": {"ionisation_energy": 8.22, "electron_affinity": 3.41}, "bottom": {"ionisation_energy": 8.22, "electron_affinity": 3.41}, "gap": 4.81}, "one-shot HSE06": {"top": {"ionisation_energy": 8.93, "electron_affinity": 2.89}, "bottom": {"ionisation_energy": 8.93, "electron_affinity": 2.89}, "gap": 6.03}, "HSE06": {"top": {"ionisation_energy": 8.94, "electron_affinity": 3.0}, "bottom": {"ionisation_energy": 8.94, "electron_affinity": 3.0}, "gap": 5.94}}}, "r²SCAN+rVV10_structure": {"about": "Coordinations are Hoppe's effective ones, with their weighted bond lengths. An anion's charge is Bader's, with its hydrogens'. A face's anions are those down to 1.2 Å under its outer layer of cations.", "space_group_within_0.05_A": "P1", "its_cut_leaves_two_like_faces": true, "the_crystal": {"coordination": 6.7, "bond_A": 2.15, "bader_charge_e": 2.68, "anions": ["8 O on 4 cations at 2.22 Å, -1.34 e"]}, "layers_of_cations_from_the_top": {"coordination": [4.7, 5.8, 6.2, 6.2, 5.8, 4.7], "bond_A": [2.049, 2.11, 2.13, 2.13, 2.11, 2.049], "bader_charge_e": [2.6, 2.66, 2.67, 2.67, 2.66, 2.6]}, "spacings_between_them_A": [2.639, 2.614, 2.605, 2.614, 2.639], "their_changes_from_the_crystal's_percent": [1.9, 0.9, 0.6, 0.9, 1.9], "each_face's_anions_and_any_foreign_ones_inside": {"top": ["2 O on 2 cations at 2.02 Å, -1.27 e", "2 O on 4 cations at 2.25 Å, -1.33 e"], "bottom": ["2 O on 2 cations at 2.02 Å, -1.27 e", "2 O on 4 cations at 2.25 Å, -1.33 e"]}, "cell_A": [[5.063, 0.0, 0.0], [0.0, 5.063, 0.0], [0.0, 0.0, 29.0]], "fractional_positions": {"O": "0.7413 0.2516 0.7584; 0.2327 0.7606 0.7583; 0.2423 0.2606 0.6939; 0.7313 0.7520 0.6938; 0.7481 0.2485 0.6684; 0.2236 0.7662 0.6683; 0.2363 0.2634 0.6008; 0.7328 0.7578 0.6007; 0.7381 0.2605 0.5795; 0.2316 0.7618 0.5794; 0.2348 0.2591 0.5101; 0.7371 0.7625 0.5101; 0.7373 0.2627 0.4899; 0.2351 0.7592 0.4898; 0.2341 0.2638 0.4205; 0.7407 0.7624 0.4205; 0.7361 0.2604 0.3993; 0.2398 0.7663 0.3991; 0.2282 0.2696 0.3316; 0.7528 0.7518 0.3316; 0.7360 0.2553 0.3062; 0.2469 0.7641 0.3061; 0.2372 0.2641 0.2416; 0.7457 0.7550 0.2416", "Zr": "0.4873 0.5059 0.7280; 0.4834 0.0098 0.6354; 0.4851 0.5116 0.5450; 0.4855 0.0114 0.4549; 0.4879 0.5135 0.3646; 0.4917 0.0095 0.2720", "Hf": "0.9869 0.0061 0.7241; 0.9830 0.5096 0.6347; 0.9851 0.0117 0.5448; 0.9854 0.5112 0.4552; 0.9874 0.0136 0.3653; 0.9914 0.5096 0.2759"}}, "notes_on_the_results": {"doubts": ["Any faces with which it leaves its phase are passed over, so its faces needn't be those that it has at other thicknesses.", "No barrier towards the lower film was calculated, so this one may only rest on a shoulder on the way there."]}, "run_times": ["a crystal's r²SCAN+rVV10 relaxation in VASP, with steps from PET-MAD, 6 runs (12 to 24 atoms): 246 to 776 s each on 16 vCPUs (AMD EPYC, Intel Xeon).", "a search of the faces with the learned potential PET-MAD, 2 runs (36 atoms): 181 to 476 s each on 16 vCPUs (Intel Xeon).", "a film's r²SCAN+rVV10 relaxation in VASP, with steps from PET-MAD, 2 runs (36 atoms): 486 to 626 s each on 16 vCPUs (AMD EPYC).", "relaxations with the learned potential PET-MAD, 2 runs (36 atoms): 46 to 50 s each on 8 vCPUs (AMD EPYC, Intel Xeon).", "a film's single points in VASP, in r²SCAN+rVV10, r²SCAN, PBEsol and the LDA, with Bader's charges by critic2 (36 atoms): 443 s on 16 vCPUs (Intel Xeon).", "a film's one-shot HSE06 single point in VASP, after one in r²SCAN+rVV10 (36 atoms): 294 s on 16 vCPUs (Intel Xeon).", "a film's HSE06 single point in VASP, after one in r²SCAN+rVV10 (36 atoms): 1,664 s on 32 vCPUs (AMD EPYC).", "a crystal's single points in VASP, in r²SCAN+rVV10, r²SCAN, PBEsol and the LDA, with Bader's charges by critic2 (12 atoms): 248 s on 8 vCPUs (AMD EPYC).", "a crystal's one-shot HSE06 single point in VASP, after one in r²SCAN+rVV10, 3 runs (12 atoms): 81 to 210 s each on 8 vCPUs (AMD EPYC, Intel Xeon).", "a crystal's HSE06 single point in VASP, after one in r²SCAN+rVV10 (12 atoms): 675 s on 16 vCPUs (Intel Xeon).", "a crystal's single points in VASP, in r²SCAN+rVV10, r²SCAN, PBEsol and the LDA, with Bader's charges by critic2, 2 runs (12 atoms): 173 to 322 s each on 16 vCPUs (AMD EPYC).", "a crystal's HSE06 single point in VASP, after one in r²SCAN+rVV10, 2 runs (12 atoms): 929 to 1,225 s each on 32 vCPUs (AMD EPYC)."]}